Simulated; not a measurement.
{"formula": "Cs4LiNp3O12", "space_group": "Immm", "property": "magnetic ground state among collinear orders", "method": {"name": "r²SCAN", "program": "dft", "known_error": "On compounds of Ce, Yb and the actinides in our tests, it told rightly whether a magnet has a net moment or is an antiferromagnet in 29 of 41, and gave moments to 30 of 43 that have no magnetic order."}, "notes": ["The moments are spins alone, and a site's is that within a sphere whose radius is about 0.4 of its atom's shortest bond.", "A label such as Np1 counts that element's sites, in the structure's order.", "The values with spin–orbit coupling rest on a further run, with no atom moved and the spins started along c. All the others leave it out. A small change in an actinide's spin doesn't show that the coupling matters little.", "A partly filled 5f shell has several states in r²SCAN, and a calculation can end in one that is up to 0.1 eV per atom above the lowest, with another gap and another ranking of the magnetic orders. An order of the 5f electrons can distort a crystal far more here than it really does: in our tests it strained a cubic one by 3.5%.", "The moments on neptunium are the spins alone, without the orbital moment, which opposes the spin and is usually as large or larger. The real moments on neptunium, and their order, may be quite different, or they may vanish.", "r²SCAN puts the filled 5f levels of neptunium too high and the empty ones too low, so the real gap may be much wider than r²SCAN's, as it was by 1.5 to 2 eV in our tests of three dioxides.", "The ground state's two gaps alone don't show whether spin–orbit coupling has inverted the bands.", "With spin–orbit coupling a gap in r²SCAN is usually too narrow, unless the bands are inverted, so it needn't be nearer the real one than the gap without."], "caution": "Some of these results are doubtful; see the notes after them.", "values": {"magnetic_order": "ferrimagnetic", "kind_of_order_is_decided_in_this_method": true, "net_moment_μB_per_formula_unit": 0.0, "site_moments_μB": {"Np1": 0.91, "Np2": -0.9, "O4": -0.03, "O2": 0.03, "O1": -0.04, "O5": 0.04}, "with_spin_orbit": {"sizes_of_spin_moments_μB": {"Np": {"from": 0.0, "to": 0.85}}}, "without_it_on_the_same_k_points": {"sizes_of_spin_moments_μB": {"Np": {"from": 0.0, "to": 0.91}}}, "list_of_orders": [{"order": "spins opposed in all of the Np1–Np2 pairs at 4.41 Å and none at 6.26 Å", "energy_meV_per_magnetic_atom": -5.3}, {"order": "the ground state's order (spins opposed in all of the Np1–Np2 pairs at 4.41 Å and all at 6.26 Å)", "energy_meV_per_magnetic_atom": -5.3}, {"order": "spins opposed in none of the Np1–Np2 pairs at 4.41 Å and all at 6.26 Å", "energy_meV_per_magnetic_atom": -0.2}, {"order": "parallel spins", "energy_meV_per_magnetic_atom": 0}]}, "structure": {"cell": {"a": 8.774, "b": 8.827, "c": 8.924}, "sites": [["Cs", "8k", 0.25, 0.25, 0.25], ["Li", "2a", 0, 0, 0], ["Np", "2b", 0, 0.5, 0.5], ["Np", "2c", 0.5, 0.5, 0], ["Np", "2d", 0.5, 0, 0.5], ["O", "4e", 0.2859, 0, 0], ["O", "4f", 0.2572, 0.5, 0], ["O", "4g", 0, 0.2881, 0], ["O", "4h", 0, 0.266, 0.5], ["O", "4i", 0, 0, 0.2907], ["O", "4j", 0.5, 0, 0.2748]], "relaxed_in": "r²SCAN", "starting_structure": "a calculated one from the Alexandria database"}, "ground_state": {"method": "r²SCAN", "program": "dft", "energy_above_hull_meV_per_atom": 50}, "notes_on_the_results": {"notes": ["By their coarse meshes of k-points, the list's energies can be several meV off.", "The crystal's relaxation began in space group Im-3m with 20 atoms in the primitive cell, and didn't keep that symmetry.", "Its opposed Np moments are equal, as in an antiferromagnet, and it counts as ferrimagnetic only because no symmetry relates their sites. Spins are opposed in all of the Np1–Np2 pairs at 4.41 Å and in all at 6.26 Å. The pairs that O bridges at over 140° are Np–O–Np at 4.41 Å (180°), all opposed.", "This is the lowest state found from 19 collinear starts. The list's distances and energies, per magnetic atom, are from rougher runs with fewer k-points, on one structure close to the final one. With the two compared states relaxed and with the full k-points, this state lies 31 meV per magnetic atom below parallel spins. The atoms that count as magnetic here are 2/3 of the Np.", "The starting structure's symmetry leaves electrons in a partly filled degenerate level, so strains that split it were tried too, and led to this state. Parallel spins weren't found with it split alike, so the difference between the two isn't a coupling of spins alone.", "Spin–orbit coupling, which the search of orders leaves out, splits an f shell's levels by itself, so the real crystal may gain nothing by distorting."]}}